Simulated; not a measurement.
{"formula": "Ba2Bi2O7", "space_group": "Imma", "property": "point defect", "of": {"defect": "Bi on Ba's site", "site": ["Ba", "4a", 0, 0, 0]}, "method": {"name": "r²SCAN supercell at one k-point, searched from several starting structures in PBEsol, relaxed in VASP, given its energies by single points in our DFT code, corrected for its size, and set against HSE06's band edges", "program": "VASP 6.6.1 for the supercells' structures, with our DFT code for their energies, our DFT code for the band edges and the permittivity, and pydefect 0.10.1 for the correction", "known_error": "This sort of defect wasn't checked systematically, but donors' levels deeper than 0.1 eV were 0.4 eV from measured ones on average, and anion vacancies' 0.6 eV; formation energies were 0.5 eV off for Schottky and Frenkel pairs, nearly all in halides, and a like calculation of neutral oxygen vacancies was 0.8 eV off. All those tests but the oxygen vacancies' had VASP's energies for the supercells, and not our DFT code's. The cells weren't relaxed again in our DFT code, which would usually change the energies only slightly."}, "notes": ["Charges from +3 to +1 were calculated, in a supercell of 88 atoms whose images lie 11.4 Å apart. There, at one mean-value k-point, away from Γ, VASP relaxed eleven defect structures with PBEsol, and then, with r²SCAN, the best at each charge that the defect held. A relaxation stops, often at its first step in the second functional, once it is predicted to gain under 4 meV more in the first or 8 meV in the second, and that gain is counted. One that runs out of steps may have up to 50 meV left. The size correction (after Kumagai and Oba) uses a static permittivity of 16.5 to 19.4 by axis. Of two sites it is on the one that is lowest at a charge of +3, by 0.01 eV in PBEsol. Its other charges were started only there, and on another site its levels may differ.", "Only the nearest neighbours are listed, so longer bonds may be left out."], "caution": "Some of these results are doubtful; see the notes after them.", "structure": {"cell": {"a": 8.011, "b": 11.038, "c": 8.175}, "sites": [["Ba", "4a", 0, 0, 0], ["Ba", "4c", 0.25, 0.25, 0.25], ["Bi", "4b", 0, 0, 0.5], ["Bi", "4d", 0.25, 0.25, 0.75], ["O", "4e", 0, 0.25, 0.8512], ["O", "8h", 0, 0.0915, 0.2851], ["O", "16j", 0.204, 0.1192, 0.5673]], "relaxed_in": "r²SCAN", "starting_structure": "a guess, made by putting other elements into another crystal's structure, and relaxing or resizing it with learned potentials"}, "values": {"host_band_gap_eV": 1.43, "stable_charges": [1, 0], "further_charges_may_be_stable": true, "transition_levels": [{"charges": "+1/0", "above_valence_band_eV": 1.42, "below_conduction_band_eV": 0.01, "kind": "shallow donor"}], "formation_energy_with_fermi_level_at_valence_band_top_eV": {"+1": -1.69, "0": -0.27}, "formation_energy_with_fermi_level_in_mid_gap_eV": -0.97, "growth_for_these_energies": {"chemical_potentials_from_elements_at_0_K_eV": {"Bi": -2.95, "Ba": -6.44}, "in_equilibrium_with": ["solid BaBiO₃ from the Materials Project", "solid Bi₄O₇ from the Materials Project"]}, "opposite_growth": {"chemical_potentials_from_elements_at_0_K_eV": {"Bi": -3.52, "Ba": -5.88}, "in_equilibrium_with": ["solid BaBiO₃ from the Materials Project", "solid Ba₄Bi₂O₉ (structure by analogy)"], "adds_to_formation_energy_eV": 1.13}}, "ground_state": {"method": "r²SCAN", "program": "our DFT code", "energy_above_hull_meV_per_atom": 0, "magnetic_order": "none"}, "notes_on_the_results": {"notes": ["Its formation energy is below zero at every Fermi level, so either the crystal takes up this defect in bulk, or a competing phase that would limit it isn't listed.", "Aligned by the mean electrostatic potential, HSE06's valence-band top lies 0.79 eV below r²SCAN's, and its conduction-band bottom 0.14 eV above r²SCAN's, whose gap is 0.50 eV with the supercell's settings. These values leave out spin–orbit coupling, which widens the ground state's gap by 0.03 eV. Unless it is said below, a deep level stays put while those edges move, so its depth changes by that edge's shift.", "The formation energies and levels are from single points in our DFT code with r²SCAN, at the same k-point, on the structures that VASP relaxed: the perfect cell's and the defect's at a charge of +1. The elements' energies are our DFT code's too, as the chemical potentials are. The structures, the spins, the orbitals that decide which states count and the band masses are VASP's. So are r²SCAN's own gap and band edges above.", "The level (+1/0) is shallow: no supercell had that charge, and a hydrogen-like model with a calculated band mass of 0.32 free-electron masses binds it by roughly 0.013 eV.", "At a charge of +1, it has 7 O at 2.22 to 2.80 Å, where Ba had 8 O at 2.54 to 3.02 Å (of which 1 O is now 3.55 Å away), and lies 0.4 Å off the site.", "By these energies the crystal can't form from O₂ at 1000 K and 1 bar (−1.10 eV for O), so the growth that needs the least of that gas is taken, whether or not it is the best.", "No run was made at a charge of 0, so a deeper state there isn't ruled out. No run was made at a negative charge, since the search stops where PBEsol shows no level of the defect's own for more electrons, so such a state isn't ruled out.", "The remaining notes are on the crystal's structure and ground state.", "At its size, the gap in r²SCAN is typically 20 to 40% too narrow, by our tests, and can be under half the real one."]}, "run_times": {"this_property": ["Our DFT code, r²SCAN single point (22 atoms, 3×3×3 k-mesh): 15 s on 4 vCPUs (AMD EPYC).", "Our DFT code, HSE06 single point with band energies (22 atoms, 48 k-points, bands at 3 k-points): 19 min on 16 vCPUs (AMD EPYC).", "Our DFT code, r²SCAN single point with band energies (22 atoms, 4×4×4 k-mesh, bands at 4 k-points): 18 s on 4 vCPUs (AMD EPYC).", "Our DFT code, r²SCAN DFPT Γ-point phonons, permittivity and Born charges with their ground state (22 atoms, 4×4×4 k-mesh, further k-points of its own for the field's response): 2.5 min on 16 vCPUs (AMD EPYC).", "pydefect, finite-size charge corrections, 14 runs: 2 to 3 s each on 4 vCPUs, summing to 35 s.", "Our DFT code, r²SCAN single point, 2 runs (88 atoms, 1 k-point): 39 s (charged cell) and 76 s on 4 vCPUs (Intel Xeon).", "Its runs, timed or not, include those on the perfect crystal, and any on an element, but not those behind its hull of competing phases."]}}